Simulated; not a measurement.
{"formula": "Sr8NiCu2", "space_group": "C2/m", "property": "relaxed structure and formation energy", "method": {"name": "r²SCAN+rVV10", "program": "dft", "known_error": "On crystals of molecules or chains in our tests, it missed measured formation enthalpies by 0.07 eV per atom and volumes by 3% on average. Its competing phases and elements may have used any of our builds. Put on one zero, their energies agreed within 0.13 meV per atom in nine of ten, but about one magnetic run in fifty ended in another state."}, "notes": ["A learned potential took the relaxation's first steps, and DFT finished it. No distortion of lower symmetry was looked for, except any that an order of spins or orbitals brings, so the crystal may be unstable against one.", "The hull is built from a list of measured and predicted phases of these elements, in the same method. Most of those were relaxed by a learned potential and then loosely by DFT, which in a few left the potential's cell as it was.", "In our tests the cohesive energies of 22 transition metals missed by 0.4 eV per atom on average, and a compound carries its elements' errors in proportion.", "The states at the Fermi level are averaged over about 0.1 eV.", "A label such as Sr1 counts that element's sites, in the structure's order.", "Our list of phases has no other structure of this formula, so none was compared.", "r²SCAN+rVV10 can give a metal moments that are too large, or that the real one lacks, and can choose the wrong order."], "caution": "Some of these results are doubtful; see the notes after them.", "values": {"formation_energy_eV_per_atom": 0.07, "energy_above_hull_meV_per_atom": 92, "cohesive_energy_eV_per_atom": 2.54, "band_gap_eV": 0.0, "states_at_fermi_level_per_eV_per_atom": 0.6, "unenhanced_sommerfeld_coefficient_mJ_per_K2_per_mol_of_atoms": 1.41, "density_g_per_cm3": 3.2, "volume_Å3_per_atom": 41.77, "magnetic_order": "ferromagnetic", "kind_of_order_is_decided_in_this_method": false, "net_moment_μB_per_formula_unit": 0.14, "dimensions_of_bonding": 1, "is_polar": false, "nearest_neighbours_Å": {"Cu–Cu": 2.43, "Sr–Ni": 2.88, "Sr–Cu": 3.11}, "neighbours": {"Sr1": "1 Ni at 2.97 Å, 1 Cu at 3.20 Å (Ni–Sr–Cu 77°) and 6 Sr at 4.08 to 4.29 Å", "Sr2": "1 Cu at 3.16 Å and 8 Sr at 4.10 to 4.32 Å", "Sr3": "1 Ni at 2.88 Å and 2 Cu at 3.11 and 3.13 Å", "Ni": "6 Sr (4 at 2.88 and 2 at 2.97 Å) [octahedron]", "Cu": "1 Cu at 2.43 Å and 6 Sr at 3.11 to 3.20 Å"}, "shortest_distances_of_other_pairs_Å": {"Ni–Cu": 3.83, "Sr–Sr": 3.98}, "lowest_mixture_of_other_formulas": [{"formula": "Sr", "share_of_atoms": 0.485}, {"formula": "SrCu", "space_group": "P6_3/mmc", "share_of_atoms": 0.364, "formation_energy_eV_per_atom": -0.051, "structure_is_from": "the Materials Project"}, {"formula": "Sr2Ni3", "space_group": "P-3m1", "share_of_atoms": 0.151, "formation_energy_eV_per_atom": -0.024, "structure_is_from": "OQMD"}], "energy_above_that_mixture_meV_per_atom": 92}, "structure": {"cell": {"a": 14.27, "b": 8.05, "c": 7.999, "beta": 90.59}, "sites": [["Sr", "4i", 0.1978, 0, 0.1187], ["Sr", "4i", 0.2871, 0, 0.608], ["Sr", "8j", 0.0398, 0.247, 0.7507], ["Ni", "2a", 0, 0, 0], ["Cu", "4i", 0.0814, 0, 0.4579]], "relaxed_in": "r²SCAN+rVV10", "before_relaxation": {"source": "a calculated one from the Alexandria database", "space_group": "C2/m", "cell": {"a": 14.277, "b": 8.051, "c": 8.098, "beta": 90.57}, "sites": [["Sr", "4i", 0.1981, 0, 0.117], ["Sr", "4i", 0.2895, 0, 0.6085], ["Sr", "8j", 0.0412, 0.2465, 0.7506], ["Ni", "2a", 0, 0, 0], ["Cu", "4i", 0.0838, 0, 0.4561]]}}, "notes_on_the_results": {"notes": ["The strongest bonds, judged by their lengths, form chains, and the shortest contact between those is Sr–Sr at 4.07 Å.", "The formation energy is relative to fcc Sr (ferromagnetic in r²SCAN+rVV10, unlike the real metal; the moments lower that metal by about 8 meV per Sr atom), ferromagnetic fcc Ni and fcc Cu.", "The magnetic order is undecided, since no order with opposed spins was tried.", "The Sr–Sr contact of 4.07 Å isn't counted as a bond, but is at most 5% longer than the bonds in Sr metal, so the crystal's bonding may well be three-dimensional after all."]}, "run_times": {"relaxation_and_ground_state": ["The learned potential PET-OMat, first guess at the structure, which DFT may not use (11 atoms): 8 s on 4 vCPUs (AMD EPYC).", "r²SCAN+rVV10 single point, 2 runs (11 atoms): 17 s (72 k-points, light settings) and 54 s (3×3×3 k-mesh, spin-polarised) on 4 vCPUs (AMD EPYC).", "r²SCAN+rVV10 single point, 2 runs (11 atoms, 72 k-points, spin-polarised, light settings): 18 to 30 s each on 16 vCPUs (AMD EPYC).", "r²SCAN+rVV10 relaxation, 3 runs (11 atoms): from 32 s (200 k-points, 3 steps) to 95 s (200 k-points, spin-polarised, 2 steps) on 16 vCPUs (AMD EPYC), summing to 3.1 min.", "r²SCAN+rVV10 single point with band energies (11 atoms, 200 k-points, bands at 149 k-points, spin-polarised): 98 s on 16 vCPUs (AMD EPYC).", "Together these used 93 vCPU-minutes."]}}